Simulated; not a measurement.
{"formula": "Cu2CdSnTeSe3", "space_group": "Cm", "property": "point defect", "of": {"defect": "Mn on Sn's site"}, "method": {"name": "HSE06 supercell at one k-point, with the atoms held where r²SCAN+rVV10 left them after a search in PBEsol, and corrected for its size", "program": "VASP 6.6.1, with our DFT code for the band gap and the permittivities, and pydefect 0.10.1 for the correction", "known_error": "Twelve levels of V to Ni in five semiconductors, none an oxide or halide, lay 0.2 eV too near the valence band on average and up to 0.75; those tests had no host whose gap r²SCAN closes."}, "notes": ["Where Mn has a partly filled d or f shell, its levels are less sure, since its structures and spins come from semilocal functionals, and a hybrid too can misplace such a shell.", "Only the nearest neighbours are listed, so longer bonds may be left out.", "The remaining notes are on the crystal's structure and ground state.", "r²SCAN+rVV10 puts Cu's and Ag's filled d levels too high, so such a compound's gap is typically 0.6 to 1.1 eV too narrow, and can close."], "caution": "Some of these results are doubtful; see the notes after them.", "structure": {"cell": {"a": 8.385, "b": 8.365, "c": 7.141, "beta": 125.45}, "sites": [["Cu", "4b", 0, 0.237, 0], ["Cd", "2a", 0.4948, 0, 0.4763], ["Sn", "2a", 0.98, 0, 0.4839], ["Te", "2a", 0.383, 0, 0.777], ["Se", "2a", 0.8825, 0, 0.7668], ["Se", "4b", 0.352, 0.257, 0.2074]], "relaxed_in": "r²SCAN+rVV10", "starting_structure": "a calculated one from the Open Quantum Materials Database"}, "values": {"host_band_gap_eV": 0.6}, "ground_state": {"method": "r²SCAN+rVV10", "program": "our DFT code", "energy_above_hull_meV_per_atom": 21, "magnetic_order": "none"}, "repeats": [{"of": "the study of a defect in HSE06", "report": ["Where the record gives no value, any figure that this repeat has for it isn't a value either.", "Our DFT code repeated one HSE06 run for each charge that counts, on the structure that was picked from VASP's runs, with its own PAW files. Counting from the valence-band top, it has (0/−1) at 0.22 eV (0.22 eV). VASP's values are in brackets. The gap, the step from the supercell's k-point to the true valence-band top and the permittivity weren't repeated. Our DFT code's orbitals weren't examined, so VASP's runs decide which states count.", "VASP finds no donor level, and the states that our DFT code repeated give none."], "run_times": {"this_calculation": ["Our DFT code, HSE06 single point, 5 runs (48 atoms, 1 k-point): from 56 s to 3.4 min (spin-polarised, charged cell) on 16 vCPUs (AMD EPYC), summing to 13 min.", "pydefect, finite-size charge corrections, 3 runs: 2 to 3 s each on 4 vCPUs (AMD EPYC), summing to 7 s.", "Our DFT code, r²SCAN+rVV10 single point with band energies (8 atoms, 100 k-points, bands at 26 k-points): 22 s on 4 vCPUs (AMD EPYC).", "Together these used 3.6 vCPU-hours."]}}], "notes_on_the_results": {"notes": ["Charges from +3 to −3 were calculated, in a supercell of 48 atoms whose images lie 11.0 Å apart. There, at one mean-value k-point, away from Γ, VASP relaxed 39 defect structures with PBEsol, and then, with r²SCAN+rVV10, the best at each charge that the defect held. A relaxation stops, often at its first step in the second functional, once it is predicted to gain under 4 meV more in the first or 8 meV in the second, and that gain is counted. One that runs out of steps may have up to 50 meV left. The size correction (after Kumagai and Oba) uses a static permittivity of 13.0 to 13.8 by axis, from our DFT code's perturbation theory with r²SCAN. That functional gives this crystal next to no gap, so the permittivity is a rough one, from a coarse k-mesh that avoids the points of high symmetry.", "VASP then ran HSE06 on six of the defect's structures and on the perfect cell, with the atoms held. Those are the states that were stable in r²SCAN or might become so, with any other spin that lay lowest in PBEsol but that neither of the two could hold, and the hybrid hasn't tested any other charge. The valence-band top is the perfect cell's highest level, moved by r²SCAN's step from its k-point to the true top, and the gap of 0.6 eV is HSE06's by our DFT code. Spin–orbit coupling is left out, and may narrow that gap by up to a few tenths of an eV.", "A carrier is widely spread in the hybrid. In so small a cell its exchange with itself and the size correction then make its level too deep, so that isn't settled.", "As the Fermi level rises through the gap, the defect's charge seems to go from 0 to −1. (0/−1) isn't settled, and came out 0.22 eV above the valence-band top and 0.37 eV below the conduction-band bottom. No positive state was found to be stable in the gap (though the crossing (+1/0) lies only 0.22 eV inside the valence band).", "Counting from the valence-band top, the study from r²SCAN+rVV10's energies, in the same gap, has (0/−2) at 0.49 eV.", "At a charge of 0, with three unpaired electrons and 75% of the atoms' spin on one Mn, it has 3 Se at 2.47 Å and 1 Te at 2.70 Å, where Sn had 3 Se at 2.59 Å and 1 Te at 2.76 Å. At a charge of −1, with four unpaired electrons and 86% of the atoms' spin on one Mn, it has 3 Se at 2.50 Å and 1 Te at 2.71 Å, where Sn had 3 Se at 2.59 Å and 1 Te at 2.76 Å.", "In HSE06 some of the charge is in a band at a charge of +3, so that state is left out.", "At a charge of 0 and −1 a carrier has a wide orbital, which in so small a cell gains up to 0.11 eV too much by exchange with itself, so it may be bound that much less.", "In r²SCAN+rVV10 the crystal's bands meet or nearly do, so its step to the valence-band top is rough."]}, "run_times": {"this_property": ["Our DFT code, r²SCAN single point (8 atoms, 48 k-points): 13 s on 4 vCPUs (AMD EPYC).", "Our DFT code, r²SCAN single point (8 atoms, 420 k-points): 29 s on 16 vCPUs (AMD EPYC).", "Our DFT code, r²SCAN single point with band energies (8 atoms, 245 k-points, bands at 334 k-points): 28 s on 16 vCPUs (AMD EPYC).", "Our DFT code, r²SCAN single point with band energies, 3 runs (8 atoms): from 28 s (100 k-points, bands at 4 k-points) to 79 s (245 k-points, bands at 5 k-points) on 4 vCPUs, summing to 2.7 min.", "Our DFT code, HSE06 single point with band energies, 2 runs (8 atoms, 75 k-points): 2.2 min (bands at 3 k-points) and 2.6 min (bands at 5 k-points) on 16 vCPUs (AMD EPYC).", "Our DFT code, HSE06 single point (8 atoms, 75 k-points): 1.7 min on 16 vCPUs (AMD EPYC).", "Our DFT code, r²SCAN DFPT permittivity and Born charges with their ground state (8 atoms, 45 k-points): 8.8 min on 4 vCPUs (Intel Xeon 6975P-C).", "Our DFT code, r²SCAN DFPT Γ-point phonons with their ground state (8 atoms, 45 k-points): 36 min on 4 vCPUs (AMD EPYC 9R45).", "pydefect, finite-size charge corrections, 46 runs: 2 to 3 s each on 4 vCPUs (AMD EPYC), summing to 2.0 min.", "Its runs, timed or not, include those on the perfect crystal, and the semilocal search for the defect's structures."]}}